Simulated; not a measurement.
{"material": "amorphous Ti₀.₈Ga₀.₂O₁.₆₃N₀.₁₈ on GaN", "family": "amorphous insulators on GaN and silicon carbide", "design": {"channel": "GaN", "host": "Ti", "guest": "Ga", "share": 0.2, "nitrogen": 0.1}, "what": "one periodic stack of amorphous Ti₀.₈Ga₀.₂O₁.₆₃N₀.₁₈ and GaN(0001), with two interfaces", "formula": "Ga128Ti32H18N128O73", "method": "Quenched from the melt with the learned potential PET-MAD, and partly relaxed in r²SCAN with the channel's inner planes held. The barriers use this stack's line-up, HSE06 edges for the channel, and dielectric-dependent PBE0 edges for the vibrating glass. The channel is two mirrored halves, whose backs are capped with hydrogen and face each other across a gap.", "check_against_measurements": {"summary": "Barriers for holes were compared with 18 photoemission values from three groups, mostly of simple oxides on GaN. A change of insulator within one group's values was 0.63 eV off, against 1.03 eV for predicting no change, but among the metal oxides alone it was hardly better than predicting no change. Barriers for electrons failed the same check (1.6 eV off, no better than no change), and oxynitrides, the interface's own dipole and the other properties are unchecked.", "properties": {"barrier for holes": {"bar": "missed, with an error in a change of 0.63 eV, where 0.5 was allowed and predicting no change gives 1.03", "least_change_taken_as_resolved": "0.65 eV"}}, "failed": {"barrier for electrons": "an error in a change of 1.63 eV, against a bar of 0.50 and 1.60 for predicting no change"}}, "known_limit": "Against 12 measured cases on GaN and SiC, ten of this method's conduction edges were within about 0.8 eV, as often high as low. MgO's was about 3 eV too low, and that of an oxide of Al and Ti 1.5 eV too high. So a change in the barrier for electrons between insulators was no better than predicting none.", "caveats": ["By our own rule, a cell is partly crystallised if its cations' strongest Bragg peak is over half a perfect crystal's. Glassy ones have 0.15 to 0.4 of it, and some lie between.", "The hybrid's gaps of these glasses can miss those of real films by about 2 eV either way. Silica's is 9.9 eV against a measured 8.9 (Afanas'ev and Stesmans, 2000), and MgO's barriers on GaN are 2.3 eV for holes and 0.1 for electrons, against a measured 1.2 and 2.8 (Supardan and colleagues, 2019)."], "against_photoemission": "This very pair wasn't compared. In the check's TiO₂ on GaN, the insulator's conduction edge over the channel's valence edge is 0.53 eV above one group's measured value, and the barrier for holes is 0.34 eV above one group's measured value. Nitrogen moves the valence edge, and this design may miss by another amount.", "quench_ps": 13.8, "partly_crystallised": false, "strongest_bragg_peak_of_the_cations": 0.205, "barriers_ev": {"electrons": 0.564, "holes": 0.583}, "r2scan_gap_at_one_k_point_ev": 1.732, "largest_force_left_ev_angstrom": 0.092, "structure_from_learned_potential": {"lattice_angstrom": [[9.567, 5.524, 0.0], [-9.567, 5.524, 0.0], [0.0, 0.0, 45.946]], "sites_fractional": [["Ga", 0.0075, 0.5089, 0.6093], ["Ga", 0.168, 0.8398, 0.6099], ["Ga", 0.0026, 0.0058, 0.6112], ["Ga", 0.1699, 0.3373, 0.6094], ["Ga", 0.3358, 0.6676, 0.6067], ["Ga", 0.3346, 0.1699, 0.6106], ["Ga", 0.5009, 0.4979, 0.6117], ["Ga", 0.6647, 0.8296, 0.6114], ["Ga", 0.5012, 0.001, 0.6109], ["Ga", 0.6725, 0.3427, 0.6133], ["Ga", 0.8399, 0.6754, 0.6115], ["Ga", 0.8382, 0.1729, 0.6103], ["N", 0.1708, 0.6743, 0.5957], ["N", 0.3376, 0.0044, 0.597], ["N", 0.1665, 0.1693, 0.5962], ["N", 0.3365, 0.4999, 0.5956], ["N", 0.5039, 0.8367, 0.5958], ["N", 0.5055, 0.3336, 0.5968], ["N", 0.6673, 0.6667, 0.5967], ["N", 0.8318, 0.0011, 0.5985], ["N", 0.6691, 0.1719, 0.5987], ["N", 0.8378, 0.5061, 0.5973], ["N", 0.0024, 0.8414, 0.5956], ["N", 0.0036, 0.3386, 0.5958], ["Ga", 0.1667, 0.6678, 0.5535], ["Ga", 0.3339, 0.0007, 0.5544], ["Ga", 0.1664, 0.1665, 0.554], ["Ga", 0.3342, 0.4992, 0.5536], ["Ga", 0.5015, 0.8344, 0.5537], ["Ga", 0.5013, 0.3335, 0.5546], ["Ga", 0.6666, 0.6663, 0.5546], ["Ga", 0.8331, 0.9996, 0.5548], ["Ga", 0.6668, 0.168, 0.5551], ["Ga", 0.8331, 0.5007, 0.5547], ["Ga", 0.9997, 0.8342, 0.5539], ["Ga", 0.0007, 0.3341, 0.5537], ["N", 0.0, 0.5, 0.5402], ["N", 0.1667, 0.8333, 0.5402], ["N", 0.0, 0.0, 0.5402], ["N", 0.1667, 0.3333, 0.5402], ["N", 0.3333, 0.6667, 0.5402], ["N", 0.3333, 0.1667, 0.5402], ["N", 0.5, 0.5, 0.5402], ["N", 0.6667, 0.8333, 0.5402], ["N", 0.5, 0.0, 0.5402], ["N", 0.6667, 0.3333, 0.5402], ["N", 0.8333, 0.6667, 0.5402], ["N", 0.8333, 0.1667, 0.5402], ["Ga", 0.0, 0.5, 0.4976], ["Ga", 0.1667, 0.8333, 0.4976], ["Ga", 0.0, 0.0, 0.4976], ["Ga", 0.1667, 0.3333, 0.4976], ["Ga", 0.3333, 0.6667, 0.4976], ["Ga", 0.3333, 0.1667, 0.4976], ["Ga", 0.5, 0.5, 0.4976], ["Ga", 0.6667, 0.8333, 0.4976], ["Ga", 0.5, 0.0, 0.4976], ["Ga", 0.6667, 0.3333, 0.4976], ["Ga", 0.8333, 0.6667, 0.4976], ["Ga", 0.8333, 0.1667, 0.4976], ["N", 0.1667, 0.6667, 0.4837], ["N", 0.3333, 1.0, 0.4837], ["N", 0.1667, 0.1667, 0.4837], ["N", 0.3333, 0.5, 0.4837], ["N", 0.5, 0.8333, 0.4837], ["N", 0.5, 0.3333, 0.4837], ["N", 0.6667, 0.6667, 0.4837], ["N", 0.8333, 1.0, 0.4837], ["N", 0.6667, 0.1667, 0.4837], ["N", 0.8333, 0.5, 0.4837], ["N", 0.0, 0.8333, 0.4837], ["N", 1.0, 0.3333, 0.4837], ["Ga", 0.1667, 0.6667, 0.4411], ["Ga", 0.3333, 1.0, 0.4411], ["Ga", 0.1667, 0.1667, 0.4411], ["Ga", 0.3333, 0.5, 0.4411], ["Ga", 0.5, 0.8333, 0.4411], ["Ga", 0.5, 0.3333, 0.4411], ["Ga", 0.6667, 0.6667, 0.4411], ["Ga", 0.8333, 1.0, 0.4411], ["Ga", 0.6667, 0.1667, 0.4411], ["Ga", 0.8333, 0.5, 0.4411], ["Ga", 0.0, 0.8333, 0.4411], ["Ga", 1.0, 0.3333, 0.4411], ["N", 0.0, 0.5, 0.4272], ["N", 0.1667, 0.8333, 0.4272], ["N", 0.0, 0.0, 0.4272], ["N", 0.1667, 0.3333, 0.4272], ["N", 0.3333, 0.6667, 0.4272], ["N", 0.3333, 0.1667, 0.4272], ["N", 0.5, 0.5, 0.4272], ["N", 0.6667, 0.8333, 0.4272], ["N", 0.5, 0.0, 0.4272], ["N", 0.6667, 0.3333, 0.4272], ["N", 0.8333, 0.6667, 0.4272], ["N", 0.8333, 0.1667, 0.4272], ["Ga", 0.0, 0.5, 0.3846], ["Ga", 0.1667, 0.8333, 0.3846], ["Ga", 0.0, 0.0, 0.3846], ["Ga", 0.1667, 0.3333, 0.3846], ["Ga", 0.3333, 0.6667, 0.3846], ["Ga", 0.3333, 0.1667, 0.3846], ["Ga", 0.5, 0.5, 0.3846], ["Ga", 0.6667, 0.8333, 0.3846], ["Ga", 0.5, 0.0, 0.3846], ["Ga", 0.6667, 0.3333, 0.3846], ["Ga", 0.8333, 0.6667, 0.3846], ["Ga", 0.8333, 0.1667, 0.3846], ["N", 0.1667, 0.6667, 0.3706], ["N", 0.3333, 1.0, 0.3706], ["N", 0.1667, 0.1667, 0.3706], ["N", 0.3333, 0.5, 0.3706], ["N", 0.5, 0.8333, 0.3706], ["N", 0.5, 0.3333, 0.3706], ["N", 0.6667, 0.6667, 0.3706], ["N", 0.8333, 1.0, 0.3706], ["N", 0.6667, 0.1667, 0.3706], ["N", 0.8333, 0.5, 0.3706], ["N", 0.0, 0.8333, 0.3706], ["N", 1.0, 0.3333, 0.3706], ["H", 0.3333, 1.0, 0.3484], ["H", 0.1667, 0.1667, 0.3484], ["H", 0.3333, 0.5, 0.3484], ["H", 0.5, 0.8333, 0.3484], ["H", 0.6667, 0.6667, 0.3484], ["H", 0.6667, 0.1667, 0.3484], ["H", 0.8333, 0.5, 0.3484], ["H", 0.0, 0.8333, 0.3484], ["H", 1.0, 0.3333, 0.3484], ["Ga", 0.9993, 0.4994, 0.9998], ["Ga", 0.166, 0.8302, 0.004], ["Ga", 0.9977, 0.9963, 0.0037], ["Ga", 0.1655, 0.3319, 0.9999], ["Ga", 0.3317, 0.6649, 0.0017], ["Ga", 0.3315, 0.1679, 0.999], ["Ga", 0.4977, 0.4975, 0.9996], ["Ga", 0.6675, 0.8316, 0.9993], ["Ga", 0.4996, 0.9987, 0.9999], ["Ga", 0.6623, 0.3316, 0.9986], ["Ga", 0.8301, 0.6647, 0.0011], ["Ga", 0.8303, 0.1639, 0.9993], ["N", 0.1661, 0.6635, 0.0155], ["N", 0.3331, 0.0019, 0.0134], ["N", 0.1659, 0.1663, 0.0143], ["N", 0.3312, 0.4977, 0.0143], ["N", 0.5008, 0.8316, 0.0134], ["N", 0.4968, 0.3315, 0.014], ["N", 0.6641, 0.6651, 0.0143], ["N", 0.8303, 0.9973, 0.0145], ["N", 0.664, 0.1667, 0.0134], ["N", 0.8305, 0.4972, 0.013], ["N", 0.9972, 0.8286, 0.0158], ["N", 0.9984, 0.3317, 0.0131], ["Ga", 0.1665, 0.6654, 0.0574], ["Ga", 0.3342, 0.0015, 0.0565], ["Ga", 0.1677, 0.1675, 0.0567], ["Ga", 0.3333, 0.4993, 0.0566], ["Ga", 0.5006, 0.8333, 0.0563], ["Ga", 0.4999, 0.3332, 0.0562], ["Ga", 0.6661, 0.6666, 0.0565], ["Ga", 0.8321, 0.9996, 0.0567], ["Ga", 0.6666, 0.1672, 0.056], ["Ga", 0.8327, 0.4992, 0.056], ["Ga", 0.9991, 0.8322, 0.0577], ["Ga", 0.9999, 0.3329, 0.056], ["N", 0.0, 0.5, 0.0705], ["N", 0.1667, 0.8333, 0.0705], ["N", 0.0, 0.0, 0.0705], ["N", 0.1667, 0.3333, 0.0705], ["N", 0.3333, 0.6667, 0.0705], ["N", 0.3333, 0.1667, 0.0705], ["N", 0.5, 0.5, 0.0705], ["N", 0.6667, 0.8333, 0.0705], ["N", 0.5, 0.0, 0.0705], ["N", 0.6667, 0.3333, 0.0705], ["N", 0.8333, 0.6667, 0.0705], ["N", 0.8333, 0.1667, 0.0705], ["Ga", 0.0, 0.5, 0.1131], ["Ga", 0.1667, 0.8333, 0.1131], ["Ga", 0.0, 0.0, 0.1131], ["Ga", 0.1667, 0.3333, 0.1131], ["Ga", 0.3333, 0.6667, 0.1131], ["Ga", 0.3333, 0.1667, 0.1131], ["Ga", 0.5, 0.5, 0.1131], ["Ga", 0.6667, 0.8333, 0.1131], ["Ga", 0.5, 0.0, 0.1131], ["Ga", 0.6667, 0.3333, 0.1131], ["Ga", 0.8333, 0.6667, 0.1131], ["Ga", 0.8333, 0.1667, 0.1131], ["N", 0.1667, 0.6667, 0.127], ["N", 0.3333, 1.0, 0.127], ["N", 0.1667, 0.1667, 0.127], ["N", 0.3333, 0.5, 0.127], ["N", 0.5, 0.8333, 0.127], ["N", 0.5, 0.3333, 0.127], ["N", 0.6667, 0.6667, 0.127], ["N", 0.8333, 1.0, 0.127], ["N", 0.6667, 0.1667, 0.127], ["N", 0.8333, 0.5, 0.127], ["N", 0.0, 0.8333, 0.127], ["N", 1.0, 0.3333, 0.127], ["Ga", 0.1667, 0.6667, 0.1696], ["Ga", 0.3333, 1.0, 0.1696], ["Ga", 0.1667, 0.1667, 0.1696], ["Ga", 0.3333, 0.5, 0.1696], ["Ga", 0.5, 0.8333, 0.1696], ["Ga", 0.5, 0.3333, 0.1696], ["Ga", 0.6667, 0.6667, 0.1696], ["Ga", 0.8333, 1.0, 0.1696], ["Ga", 0.6667, 0.1667, 0.1696], ["Ga", 0.8333, 0.5, 0.1696], ["Ga", 0.0, 0.8333, 0.1696], ["Ga", 1.0, 0.3333, 0.1696], ["N", 0.0, 0.5, 0.1835], ["N", 0.1667, 0.8333, 0.1835], ["N", 0.0, 0.0, 0.1835], ["N", 0.1667, 0.3333, 0.1835], ["N", 0.3333, 0.6667, 0.1835], ["N", 0.3333, 0.1667, 0.1835], ["N", 0.5, 0.5, 0.1835], ["N", 0.6667, 0.8333, 0.1835], ["N", 0.5, 0.0, 0.1835], ["N", 0.6667, 0.3333, 0.1835], ["N", 0.8333, 0.6667, 0.1835], ["N", 0.8333, 0.1667, 0.1835], ["Ga", 0.0, 0.5, 0.2261], ["Ga", 0.1667, 0.8333, 0.2261], ["Ga", 0.0, 0.0, 0.2261], ["Ga", 0.1667, 0.3333, 0.2261], ["Ga", 0.3333, 0.6667, 0.2261], ["Ga", 0.3333, 0.1667, 0.2261], ["Ga", 0.5, 0.5, 0.2261], ["Ga", 0.6667, 0.8333, 0.2261], ["Ga", 0.5, 0.0, 0.2261], ["Ga", 0.6667, 0.3333, 0.2261], ["Ga", 0.8333, 0.6667, 0.2261], ["Ga", 0.8333, 0.1667, 0.2261], ["N", 0.1667, 0.6667, 0.24], ["N", 0.3333, 1.0, 0.24], ["N", 0.1667, 0.1667, 0.24], ["N", 0.3333, 0.5, 0.24], ["N", 0.5, 0.8333, 0.24], ["N", 0.5, 0.3333, 0.24], ["N", 0.6667, 0.6667, 0.24], ["N", 0.8333, 1.0, 0.24], ["N", 0.6667, 0.1667, 0.24], ["N", 0.8333, 0.5, 0.24], ["N", 0.0, 0.8333, 0.24], ["N", 1.0, 0.3333, 0.24], ["H", 0.3333, 1.0, 0.2622], ["H", 0.1667, 0.1667, 0.2622], ["H", 0.3333, 0.5, 0.2622], ["H", 0.5, 0.8333, 0.2622], ["H", 0.6667, 0.6667, 0.2622], ["H", 0.6667, 0.1667, 0.2622], ["H", 0.8333, 0.5, 0.2622], ["H", 0.0, 0.8333, 0.2622], ["H", 1.0, 0.3333, 0.2622], ["Ti", 0.0085, 0.8578, 0.6691], ["N", 0.5101, 0.4821, 0.6522], ["O", 0.1398, 0.9731, 0.9206], ["O", 0.15, 0.993, 0.7616], ["Ti", 0.0349, 0.1893, 0.6755], ["O", 0.6973, 0.434, 0.8094], ["O", 0.3146, 0.7074, 0.6971], ["O", 0.8148, 0.1476, 0.9606], ["O", 0.685, 0.8289, 0.9574], ["O", 0.8753, 0.0728, 0.798], ["O", 0.9892, 0.6217, 0.8004], ["Ga", 0.6967, 0.6416, 0.7392], ["N", 0.7584, 0.2237, 0.82], ["N", 0.8782, 0.6924, 0.7538], ["Ti", 0.4933, 0.2827, 0.9336], ["O", 0.4795, 0.9666, 0.9606], ["Ga", 0.8775, 0.269, 0.7341], ["O", 0.3378, 0.6567, 0.6468], ["Ti", 0.4801, 0.8176, 0.6689], ["O", 0.2766, 0.6903, 0.8228], ["O", 0.0535, 0.2532, 0.8525], ["O", 0.0733, 0.8453, 0.7056], ["O", 0.8229, 0.6771, 0.8474], ["Ga", 0.659, 0.3884, 0.6924], ["O", 0.0537, 0.3056, 0.7475], ["Ti", 0.3168, 0.5086, 0.9389], ["O", 0.6383, 0.7761, 0.7481], ["O", 0.8773, 0.1247, 0.7032], ["O", 0.7303, 0.6331, 0.9045], ["O", 0.6309, 0.3333, 0.9591], ["Ti", 0.7178, 0.9076, 0.7811], ["O", 0.7348, 0.0962, 0.752], ["Ti", 0.3517, 0.1141, 0.8366], ["O", 0.381, 0.2796, 0.813], ["Ti", 0.5195, 0.5439, 0.8813], ["Ti", 0.0305, 0.0941, 0.8791], ["O", 0.0046, 0.9177, 0.8727], ["O", 0.0324, 0.5144, 0.6498], ["O", 0.6244, 0.7313, 0.8647], ["Ti", 0.8327, 0.5305, 0.7792], ["O", 0.8122, 0.4466, 0.8717], ["O", 0.5579, 0.9038, 0.7929], ["O", 0.4754, 0.2892, 0.6995], ["Ti", 0.1445, 0.1504, 0.9383], ["O", 0.0148, 0.9511, 0.8141], ["O", 0.3273, 0.3183, 0.7543], ["Ti", 0.4671, 0.9659, 0.923], ["N", 0.4927, 0.162, 0.7727], ["O", 0.6179, 0.4841, 0.7626], ["O", 0.8761, 0.2104, 0.6504], ["Ti", 0.9856, 0.8627, 0.7367], ["O", 0.1903, 0.2304, 0.9048], ["Ga", 0.8784, 0.1633, 0.8325], ["O", 0.3248, 0.1853, 0.9574], ["O", 0.5033, 0.3902, 0.902], ["Ti", 0.8728, 0.624, 0.8801], ["O", 0.4896, 0.1332, 0.9153], ["Ti", 0.32, 0.9897, 0.7691], ["Ti", 0.2151, 0.52, 0.6746], ["Ti", 0.7066, 0.3354, 0.8395], ["O", 0.7321, 0.7999, 0.8074], ["O", 0.3196, 0.5747, 0.7464], ["O", 0.1864, 0.521, 0.9156], ["O", 0.4958, 0.9631, 0.6507], ["Ti", 0.6475, 0.899, 0.8718], ["O", 0.5248, 0.2102, 0.8493], ["Ti", 0.2271, 0.3792, 0.7336], ["O", 0.009, 0.6969, 0.915], ["O", 0.2175, 0.155, 0.8543], ["O", 0.6264, 0.7935, 0.6526], ["O", 0.6808, 0.5679, 0.7022], ["Ti", 0.1426, 0.6362, 0.9352], ["O", 0.5136, 0.9177, 0.854], ["Ti", 0.0392, 0.0749, 0.785], ["O", 0.1434, 0.8574, 0.6484], ["Ti", 0.0157, 0.8279, 0.9452], ["O", 0.0485, 0.3903, 0.6935], ["O", 0.14, 0.8003, 0.9641], ["O", 0.1667, 0.2191, 0.701], ["O", 0.144, 0.2456, 0.7999], ["O", 0.1868, 0.3282, 0.9588], ["Ga", 0.6823, 0.1906, 0.78], ["O", 0.8997, 0.9729, 0.7532], ["Ga", 0.6679, 0.6444, 0.6658], ["O", 0.8468, 0.8604, 0.704], ["Ga", 0.7816, 0.0063, 0.9376], ["N", 0.8484, 0.7128, 0.6515], ["O", 0.2859, 0.8231, 0.9133], ["Ti", 0.3723, 0.329, 0.6744], ["N", 0.4992, 0.5124, 0.9587], ["Ti", 0.1647, 0.8702, 0.889], ["O", 0.3469, 0.8566, 0.7513], ["O", 0.3772, 0.4628, 0.8553], ["Ga", 0.1347, 0.7375, 0.823], ["Ti", 0.7683, 0.9524, 0.7192], ["O", 0.5744, 0.8725, 0.7057], ["O", 0.6323, 0.9546, 0.9105], ["Ti", 0.6531, 0.6535, 0.9402], ["Ti", 0.4186, 0.8601, 0.8197], ["O", 0.0087, 0.0312, 0.6535], ["O", 0.8287, 0.6922, 0.9603], ["N", 0.8334, 0.0074, 0.8586], ["N", 0.2959, 0.9397, 0.8104], ["O", 0.0182, 0.5207, 0.9602], ["Ti", 0.8893, 0.3632, 0.6687], ["O", 0.7966, 0.3438, 0.7054], ["O", 0.074, 0.7229, 0.8616], ["O", 0.472, 0.6148, 0.9126], ["O", 0.0143, 0.9855, 0.964], ["O", 0.3238, 0.4733, 0.6961], ["Ti", 0.8611, 0.8529, 0.8383], ["Ti", 0.4061, 0.7475, 0.7325], ["O", 0.3207, 0.1886, 0.6492], ["O", 0.1735, 0.3463, 0.6504], ["O", 0.7236, 0.3666, 0.6541], ["O", 0.9454, 0.0631, 0.9166], ["Ti", 0.2372, 0.3074, 0.8355], ["Ti", 0.4687, 0.3232, 0.776], ["O", 0.3057, 0.6417, 0.9609], ["O", 0.8228, 0.3688, 0.7632], ["O", 0.3024, 0.9884, 0.8678]]}, "structure_after_r2scan": {"lattice_angstrom": [[9.567, 5.524, 0.0], [-9.567, 5.524, 0.0], [0.0, 0.0, 45.946]], "sites_fractional": [["Ga", 0.0074, 0.5077, 0.609], ["Ga", 0.1682, 0.8395, 0.6099], ["Ga", 0.0029, 0.0054, 0.6113], ["Ga", 0.1703, 0.3366, 0.6097], ["Ga", 0.3357, 0.6669, 0.6072], ["Ga", 0.3349, 0.1696, 0.6106], ["Ga", 0.5015, 0.4973, 0.6117], ["Ga", 0.6645, 0.8288, 0.6115], ["Ga", 0.5011, 0.9996, 0.611], ["Ga", 0.673, 0.3415, 0.6132], ["Ga", 0.8398, 0.6749, 0.6112], ["Ga", 0.8387, 0.1722, 0.6102], ["N", 0.1713, 0.6741, 0.5959], ["N", 0.338, 0.004, 0.597], ["N", 0.1669, 0.169, 0.5963], ["N", 0.3367, 0.4996, 0.5958], ["N", 0.5037, 0.8355, 0.5959], ["N", 0.5059, 0.3332, 0.5969], ["N", 0.6675, 0.6666, 0.5967], ["N", 0.832, 0.0003, 0.5985], ["N", 0.6692, 0.1707, 0.5987], ["N", 0.8379, 0.5054, 0.5972], ["N", 0.0029, 0.8412, 0.5955], ["N", 0.0043, 0.338, 0.5958], ["Ga", 0.1669, 0.6679, 0.5536], ["Ga", 0.334, 0.0008, 0.5545], ["Ga", 0.1664, 0.1666, 0.5541], ["Ga", 0.3342, 0.4992, 0.5538], ["Ga", 0.5014, 0.8342, 0.5539], ["Ga", 0.5013, 0.3335, 0.5547], ["Ga", 0.6666, 0.6664, 0.5546], ["Ga", 0.8331, 0.9994, 0.5549], ["Ga", 0.6667, 0.1678, 0.5551], ["Ga", 0.8331, 0.5007, 0.5546], ["Ga", 0.9998, 0.8343, 0.5539], ["Ga", 0.001, 0.334, 0.5538], ["N", 0.0, 0.5, 0.5402], ["N", 0.1667, 0.8333, 0.5402], ["N", 0.0, 0.0, 0.5402], ["N", 0.1667, 0.3333, 0.5402], ["N", 0.3333, 0.6667, 0.5402], ["N", 0.3333, 0.1667, 0.5402], ["N", 0.5, 0.5, 0.5402], ["N", 0.6667, 0.8333, 0.5402], ["N", 0.5, 0.0, 0.5402], ["N", 0.6667, 0.3333, 0.5402], ["N", 0.8333, 0.6667, 0.5402], ["N", 0.8333, 0.1667, 0.5402], ["Ga", 0.0, 0.5, 0.4976], ["Ga", 0.1667, 0.8333, 0.4976], ["Ga", 0.0, 0.0, 0.4976], ["Ga", 0.1667, 0.3333, 0.4976], ["Ga", 0.3333, 0.6667, 0.4976], ["Ga", 0.3333, 0.1667, 0.4976], ["Ga", 0.5, 0.5, 0.4976], ["Ga", 0.6667, 0.8333, 0.4976], ["Ga", 0.5, 0.0, 0.4976], ["Ga", 0.6667, 0.3333, 0.4976], ["Ga", 0.8333, 0.6667, 0.4976], ["Ga", 0.8333, 0.1667, 0.4976], ["N", 0.1667, 0.6667, 0.4837], ["N", 0.3333, 1.0, 0.4837], ["N", 0.1667, 0.1667, 0.4837], ["N", 0.3333, 0.5, 0.4837], ["N", 0.5, 0.8333, 0.4837], ["N", 0.5, 0.3333, 0.4837], ["N", 0.6667, 0.6667, 0.4837], ["N", 0.8333, 1.0, 0.4837], ["N", 0.6667, 0.1667, 0.4837], ["N", 0.8333, 0.5, 0.4837], ["N", 0.0, 0.8333, 0.4837], ["N", 1.0, 0.3333, 0.4837], ["Ga", 0.1667, 0.6667, 0.4411], ["Ga", 0.3333, 1.0, 0.4411], ["Ga", 0.1667, 0.1667, 0.4411], ["Ga", 0.3333, 0.5, 0.4411], ["Ga", 0.5, 0.8333, 0.4411], ["Ga", 0.5, 0.3333, 0.4411], ["Ga", 0.6667, 0.6667, 0.4411], ["Ga", 0.8333, 1.0, 0.4411], ["Ga", 0.6667, 0.1667, 0.4411], ["Ga", 0.8333, 0.5, 0.4411], ["Ga", 0.0, 0.8333, 0.4411], ["Ga", 1.0, 0.3333, 0.4411], ["N", 0.0, 0.5, 0.4272], ["N", 0.1667, 0.8333, 0.4272], ["N", 0.0, 0.0, 0.4272], ["N", 0.1667, 0.3333, 0.4272], ["N", 0.3333, 0.6667, 0.4272], ["N", 0.3333, 0.1667, 0.4272], ["N", 0.5, 0.5, 0.4272], ["N", 0.6667, 0.8333, 0.4272], ["N", 0.5, 0.0, 0.4272], ["N", 0.6667, 0.3333, 0.4272], ["N", 0.8333, 0.6667, 0.4272], ["N", 0.8333, 0.1667, 0.4272], ["Ga", 0.0, 0.5, 0.3846], ["Ga", 0.1667, 0.8333, 0.3846], ["Ga", 0.0, 0.0, 0.3846], ["Ga", 0.1667, 0.3333, 0.3846], ["Ga", 0.3333, 0.6667, 0.3846], ["Ga", 0.3333, 0.1667, 0.3846], ["Ga", 0.5, 0.5, 0.3846], ["Ga", 0.6667, 0.8333, 0.3846], ["Ga", 0.5, 0.0, 0.3846], ["Ga", 0.6667, 0.3333, 0.3846], ["Ga", 0.8333, 0.6667, 0.3846], ["Ga", 0.8333, 0.1667, 0.3846], ["N", 0.1667, 0.6667, 0.3706], ["N", 0.3333, 1.0, 0.3706], ["N", 0.1667, 0.1667, 0.3706], ["N", 0.3333, 0.5, 0.3706], ["N", 0.5, 0.8333, 0.3706], ["N", 0.5, 0.3333, 0.3706], ["N", 0.6667, 0.6667, 0.3706], ["N", 0.8333, 1.0, 0.3706], ["N", 0.6667, 0.1667, 0.3706], ["N", 0.8333, 0.5, 0.3706], ["N", 0.0, 0.8333, 0.3706], ["N", 1.0, 0.3333, 0.3706], ["H", 0.3333, 1.0, 0.3484], ["H", 0.1667, 0.1667, 0.3484], ["H", 0.3333, 0.5, 0.3484], ["H", 0.5, 0.8333, 0.3484], ["H", 0.6667, 0.6667, 0.3484], ["H", 0.6667, 0.1667, 0.3484], ["H", 0.8333, 0.5, 0.3484], ["H", 0.0, 0.8333, 0.3484], ["H", 1.0, 0.3333, 0.3484], ["Ga", 0.998, 0.4976, 0.9998], ["Ga", 0.1651, 0.8287, 0.0036], ["Ga", 0.9969, 0.995, 0.0034], ["Ga", 0.1642, 0.3301, 0.9994], ["Ga", 0.3306, 0.6636, 0.0014], ["Ga", 0.3304, 0.1666, 0.9988], ["Ga", 0.4964, 0.4966, 0.9998], ["Ga", 0.6666, 0.8303, 0.9992], ["Ga", 0.4982, 0.9969, 1.0], ["Ga", 0.6609, 0.3301, 0.9984], ["Ga", 0.8289, 0.6633, 0.001], ["Ga", 0.829, 0.1623, 0.9991], ["N", 0.1653, 0.6623, 0.0154], ["N", 0.3319, 0.0005, 0.0134], ["N", 0.1651, 0.1652, 0.0141], ["N", 0.3294, 0.4962, 0.0142], ["N", 0.4999, 0.83, 0.0135], ["N", 0.4957, 0.3302, 0.0139], ["N", 0.6636, 0.6644, 0.0143], ["N", 0.8297, 0.996, 0.0144], ["N", 0.663, 0.1654, 0.0133], ["N", 0.8294, 0.4959, 0.0129], ["N", 0.9966, 0.8274, 0.0157], ["N", 0.9975, 0.3299, 0.013], ["Ga", 0.1664, 0.6654, 0.0572], ["Ga", 0.334, 0.0014, 0.0563], ["Ga", 0.1676, 0.1675, 0.0566], ["Ga", 0.3329, 0.4992, 0.0565], ["Ga", 0.5005, 0.833, 0.0563], ["Ga", 0.4997, 0.333, 0.0561], ["Ga", 0.6661, 0.6666, 0.0565], ["Ga", 0.8321, 0.9995, 0.0566], ["Ga", 0.6664, 0.1671, 0.0559], ["Ga", 0.8325, 0.4991, 0.056], ["Ga", 0.999, 0.8321, 0.0575], ["Ga", 0.9999, 0.3327, 0.0559], ["N", 0.0, 0.5, 0.0705], ["N", 0.1667, 0.8333, 0.0705], ["N", 0.0, 0.0, 0.0705], ["N", 0.1667, 0.3333, 0.0705], ["N", 0.3333, 0.6667, 0.0705], ["N", 0.3333, 0.1667, 0.0705], ["N", 0.5, 0.5, 0.0705], ["N", 0.6667, 0.8333, 0.0705], ["N", 0.5, 0.0, 0.0705], ["N", 0.6667, 0.3333, 0.0705], ["N", 0.8333, 0.6667, 0.0705], ["N", 0.8333, 0.1667, 0.0705], ["Ga", 0.0, 0.5, 0.1131], ["Ga", 0.1667, 0.8333, 0.1131], ["Ga", 0.0, 0.0, 0.1131], ["Ga", 0.1667, 0.3333, 0.1131], ["Ga", 0.3333, 0.6667, 0.1131], ["Ga", 0.3333, 0.1667, 0.1131], ["Ga", 0.5, 0.5, 0.1131], ["Ga", 0.6667, 0.8333, 0.1131], ["Ga", 0.5, 0.0, 0.1131], ["Ga", 0.6667, 0.3333, 0.1131], ["Ga", 0.8333, 0.6667, 0.1131], ["Ga", 0.8333, 0.1667, 0.1131], ["N", 0.1667, 0.6667, 0.127], ["N", 0.3333, 1.0, 0.127], ["N", 0.1667, 0.1667, 0.127], ["N", 0.3333, 0.5, 0.127], ["N", 0.5, 0.8333, 0.127], ["N", 0.5, 0.3333, 0.127], ["N", 0.6667, 0.6667, 0.127], ["N", 0.8333, 1.0, 0.127], ["N", 0.6667, 0.1667, 0.127], ["N", 0.8333, 0.5, 0.127], ["N", 0.0, 0.8333, 0.127], ["N", 1.0, 0.3333, 0.127], ["Ga", 0.1667, 0.6667, 0.1696], ["Ga", 0.3333, 1.0, 0.1696], ["Ga", 0.1667, 0.1667, 0.1696], ["Ga", 0.3333, 0.5, 0.1696], ["Ga", 0.5, 0.8333, 0.1696], ["Ga", 0.5, 0.3333, 0.1696], ["Ga", 0.6667, 0.6667, 0.1696], ["Ga", 0.8333, 1.0, 0.1696], ["Ga", 0.6667, 0.1667, 0.1696], ["Ga", 0.8333, 0.5, 0.1696], ["Ga", 0.0, 0.8333, 0.1696], ["Ga", 1.0, 0.3333, 0.1696], ["N", 0.0, 0.5, 0.1835], ["N", 0.1667, 0.8333, 0.1835], ["N", 0.0, 0.0, 0.1835], ["N", 0.1667, 0.3333, 0.1835], ["N", 0.3333, 0.6667, 0.1835], ["N", 0.3333, 0.1667, 0.1835], ["N", 0.5, 0.5, 0.1835], ["N", 0.6667, 0.8333, 0.1835], ["N", 0.5, 0.0, 0.1835], ["N", 0.6667, 0.3333, 0.1835], ["N", 0.8333, 0.6667, 0.1835], ["N", 0.8333, 0.1667, 0.1835], ["Ga", 0.0, 0.5, 0.2261], ["Ga", 0.1667, 0.8333, 0.2261], ["Ga", 0.0, 0.0, 0.2261], ["Ga", 0.1667, 0.3333, 0.2261], ["Ga", 0.3333, 0.6667, 0.2261], ["Ga", 0.3333, 0.1667, 0.2261], ["Ga", 0.5, 0.5, 0.2261], ["Ga", 0.6667, 0.8333, 0.2261], ["Ga", 0.5, 0.0, 0.2261], ["Ga", 0.6667, 0.3333, 0.2261], ["Ga", 0.8333, 0.6667, 0.2261], ["Ga", 0.8333, 0.1667, 0.2261], ["N", 0.1667, 0.6667, 0.24], ["N", 0.3333, 1.0, 0.24], ["N", 0.1667, 0.1667, 0.24], ["N", 0.3333, 0.5, 0.24], ["N", 0.5, 0.8333, 0.24], ["N", 0.5, 0.3333, 0.24], ["N", 0.6667, 0.6667, 0.24], ["N", 0.8333, 1.0, 0.24], ["N", 0.6667, 0.1667, 0.24], ["N", 0.8333, 0.5, 0.24], ["N", 0.0, 0.8333, 0.24], ["N", 1.0, 0.3333, 0.24], ["H", 0.3333, 1.0, 0.2622], ["H", 0.1667, 0.1667, 0.2622], ["H", 0.3333, 0.5, 0.2622], ["H", 0.5, 0.8333, 0.2622], ["H", 0.6667, 0.6667, 0.2622], ["H", 0.6667, 0.1667, 0.2622], ["H", 0.8333, 0.5, 0.2622], ["H", 0.0, 0.8333, 0.2622], ["H", 1.0, 0.3333, 0.2622], ["Ti", 0.0084, 0.8569, 0.6689], ["N", 0.5115, 0.483, 0.6521], ["O", 0.1335, 0.9654, 0.9202], ["O", 0.1377, 0.9765, 0.7623], ["Ti", 0.0356, 0.1884, 0.6758], ["O", 0.6858, 0.4197, 0.8096], ["O", 0.3234, 0.7016, 0.6983], ["O", 0.8126, 0.1432, 0.9605], ["O", 0.6823, 0.8241, 0.9575], ["O", 0.8611, 0.0512, 0.7991], ["O", 0.9813, 0.6097, 0.8004], ["Ga", 0.6853, 0.63, 0.7394], ["N", 0.7533, 0.2138, 0.8193], ["N", 0.8669, 0.6813, 0.754], ["Ti", 0.4881, 0.2727, 0.9337], ["O", 0.4751, 0.9596, 0.961], ["Ga", 0.8746, 0.2696, 0.7345], ["O", 0.3369, 0.6556, 0.6473], ["Ti", 0.482, 0.8167, 0.6695], ["O", 0.2676, 0.6755, 0.8229], ["O", 0.0443, 0.2367, 0.8522], ["O", 0.0639, 0.8342, 0.7055], ["O", 0.8092, 0.6532, 0.8485], ["Ga", 0.6616, 0.387, 0.6924], ["O", 0.0526, 0.3114, 0.7472], ["Ti", 0.3176, 0.5053, 0.9391], ["O", 0.624, 0.7619, 0.7479], ["O", 0.8788, 0.1251, 0.7035], ["O", 0.7242, 0.6208, 0.905], ["O", 0.6277, 0.3288, 0.959], ["Ti", 0.708, 0.8861, 0.7821], ["O", 0.7333, 0.0931, 0.7512], ["Ti", 0.3453, 0.1006, 0.8358], ["O", 0.3734, 0.2673, 0.8135], ["Ti", 0.5146, 0.5326, 0.8812], ["Ti", 0.0202, 0.078, 0.8788], ["O", 0.9907, 0.899, 0.8734], ["O", 0.0316, 0.5134, 0.6493], ["O", 0.6247, 0.7214, 0.8647], ["Ti", 0.8233, 0.5215, 0.7799], ["O", 0.8033, 0.4294, 0.8726], ["O", 0.5464, 0.8857, 0.7914], ["O", 0.4777, 0.288, 0.6993], ["Ti", 0.1384, 0.1437, 0.9378], ["O", 0.9956, 0.9223, 0.8156], ["O", 0.3225, 0.3064, 0.7548], ["Ti", 0.46, 0.9569, 0.9233], ["N", 0.4837, 0.149, 0.7727], ["O", 0.611, 0.4727, 0.7627], ["O", 0.8777, 0.2101, 0.6501], ["Ti", 0.9749, 0.8505, 0.7364], ["O", 0.1796, 0.2186, 0.9039], ["Ga", 0.8685, 0.1486, 0.8326], ["O", 0.3211, 0.1796, 0.9574], ["O", 0.4944, 0.3801, 0.9027], ["Ti", 0.8658, 0.6072, 0.881], ["O", 0.4835, 0.1243, 0.915], ["Ti", 0.311, 0.9763, 0.769], ["Ti", 0.2201, 0.5194, 0.6755], ["Ti", 0.6999, 0.3232, 0.8396], ["O", 0.7155, 0.774, 0.808], ["O", 0.3243, 0.5687, 0.7468], ["O", 0.1863, 0.5168, 0.9157], ["O", 0.4937, 0.9593, 0.6506], ["Ti", 0.6383, 0.8859, 0.8726], ["O", 0.5186, 0.1937, 0.8485], ["Ti", 0.2247, 0.3721, 0.734], ["O", 0.0047, 0.6889, 0.9154], ["O", 0.2061, 0.1376, 0.8536], ["O", 0.6253, 0.7919, 0.6525], ["O", 0.6813, 0.5653, 0.7021], ["Ti", 0.1406, 0.6295, 0.9353], ["O", 0.51, 0.9058, 0.8528], ["Ti", 0.0258, 0.0477, 0.7868], ["O", 0.1442, 0.8593, 0.6484], ["Ti", 0.0119, 0.8218, 0.945], ["O", 0.0505, 0.388, 0.6927], ["O", 0.137, 0.7955, 0.964], ["O", 0.1634, 0.2147, 0.702], ["O", 0.1325, 0.2209, 0.8001], ["O", 0.1849, 0.3238, 0.9584], ["Ga", 0.6755, 0.18, 0.7797], ["O", 0.8884, 0.9576, 0.7545], ["Ga", 0.6697, 0.6447, 0.6662], ["O", 0.8433, 0.8601, 0.7047], ["Ga", 0.7757, 0.0008, 0.9376], ["N", 0.8487, 0.7144, 0.6511], ["O", 0.2805, 0.8153, 0.9133], ["Ti", 0.3767, 0.3295, 0.6742], ["N", 0.4946, 0.5097, 0.959], ["Ti", 0.1558, 0.8591, 0.8885], ["O", 0.3399, 0.8457, 0.7519], ["O", 0.3722, 0.4478, 0.8558], ["Ga", 0.1267, 0.7255, 0.823], ["Ti", 0.7668, 0.9558, 0.7202], ["O", 0.5767, 0.8758, 0.7062], ["O", 0.6248, 0.9466, 0.9108], ["Ti", 0.6489, 0.6474, 0.9402], ["Ti", 0.4103, 0.8446, 0.8189], ["O", 0.0086, 0.0307, 0.6533], ["O", 0.8246, 0.6865, 0.9603], ["N", 0.8227, 0.9925, 0.8589], ["N", 0.286, 0.9246, 0.8104], ["O", 0.0156, 0.5133, 0.9603], ["Ti", 0.8923, 0.3634, 0.6684], ["O", 0.8004, 0.3453, 0.7053], ["O", 0.0661, 0.7088, 0.8618], ["O", 0.4693, 0.609, 0.9121], ["O", 0.0109, 0.9805, 0.9638], ["O", 0.325, 0.4664, 0.6967], ["Ti", 0.8414, 0.8284, 0.84], ["Ti", 0.4138, 0.7431, 0.7343], ["O", 0.3216, 0.1887, 0.6492], ["O", 0.1762, 0.3447, 0.6507], ["O", 0.7249, 0.3643, 0.6539], ["O", 0.9377, 0.0532, 0.9165], ["Ti", 0.2281, 0.2912, 0.8355], ["Ti", 0.4625, 0.3125, 0.7765], ["O", 0.3048, 0.6395, 0.9607], ["O", 0.813, 0.3609, 0.7634], ["O", 0.2934, 0.9747, 0.8672]]}, "definitions": "The barrier for holes is the channel's valence edge less the insulator's, and that for electrons is the insulator's conduction edge less the channel's. By our own rule, the glass's valence edge passes over one filled level for every 20 anions, which in oxides usually puts it 0.2 to 0.7 eV under the highest, and with nitrogen can put it further. Its conduction edge passes over up to as many empty levels that are spread over fewer than ten atoms.", "run_times": ["r²SCAN and HSE06 on the channel's crystal (4 atoms): 11 s on 16 vCPUs (Intel Xeon).", "melt, quench and vibrations of the glass with PET-MAD, 6 runs (112 atoms): 2,235 to 2,760 s each on 4 vCPUs (AMD EPYC).", "r²SCAN relaxation of the glass in the DFT code, 6 runs (112 atoms): 263 to 817 s each on 16 vCPUs (Intel Xeon).", "levels of the glass in the DFT code, once with HSE06 and twice with dielectric-dependent PBE0, 6 runs (112 atoms): 540 to 1,491 s each on 16 vCPUs (Intel Xeon).", "melt and quench of the insulator on the channel with PET-MAD, 10 runs (289 atoms): 580 to 1,475 s each on 16 vCPUs (AMD EPYC, Intel Xeon).", "r²SCAN relaxation of the stack in the DFT code, 10 runs (379 atoms): 404 to 750 s each on 16 vCPUs (Intel Xeon)."]}